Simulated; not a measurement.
{"step": "SiF3CH3* → SiF2CH3* + F*", "face": "PtSi(011)", "about": "Part of a network of reactions for the thermal atomic layer deposition of PtSi on itself. The slab was cut from the crystal at rev-vdW-DF2's lattice (a = 5.657, b = 3.626, c = 5.967 Å), and is 8.2 Å thick, with its lowest 50% of atoms held and Si outermost. In rev-vdW-DF2 it had the lowest surface energy of 37 endings of 9 low-index faces that aren't polar, each in its smallest cell, at chemical potentials midway between those of the film's equilibria with its two neighbouring solids. In rev-vdW-DF2's tests of this slab with Cl, CO and an adatom, a finer k-mesh than the energies' moved an energy of adsorption by up to 0.02 eV (1.4%), and more held layers by 0.11 eV (9.7%), where the percentages are of those energies' mean size.", "method": "Plane-wave PAW DFT in our DFT code. rev-vdW-DF2 made the structures and vibrations, from starts that learned potentials proposed, and r²SCAN+rVV10, optB88-vdW and RPBE are single points on those structures. optB88-vdW is close kin to rev-vdW-DF2, so their agreement shows little, and RPBE has no dispersion, so it binds large fragments too weakly. A star marks what is adsorbed. Each fragment is alone in its cell on a clean face, where a film that grows is crowded and rough. Energies are electronic, with no zero-point energy unless they say so. The slab is Pt48Si48, with its lowest 48 atoms held, in a cell of 1.58 nm² by 27.5 Å, with a dipole correction. Its k-mesh is 2×2 shifted for structures and 2×2 shifted for energies, which are extrapolated from a Gaussian smearing of 0.2 eV. Each energy had a search for lower electronic states. rev-vdW-DF2's also tested for a magnet, and the other methods have spin only where it found one. Wavenumbers are with the slab held still, so by the reduced mass the stretch of a bond to one of its atoms is too low, by up to about half where that atom is much the lighter. Reactants and products are each at their lowest found, and apart, from runs that aren't among those timed here. For a metal complex that any cycle doses, a whole silane, H2, O2, O3 and N2O, that is only among the forms in which it lands from the gas. Free molecules and solids were relaxed in rev-vdW-DF2 too, in cells and meshes of their own, and each method has one cutoff for them and the slab. Atoms count as bonded within 1.22 times the sum of their covalent radii plus 0.1 Å, and hollows of different stacking aren't told apart.", "search": "The learned potential PET-MAD began 18 scans and 40 guesses with the bonds half made, and refined the lowest, which it also tried at 24 other places. Another learned potential climbed from 32 copies of the lowest tops. DFT tried 3 of the lowest paths, and a lower one may exist. Moves between sites and conformers are taken to be faster than the step. One calculator jumped between all these structures, which is the likely cause of any warning on its trajectory's energy.", "known_errors": ["Against 15 barriers of small molecules on Ru, Rh, Ir and NiAl, derived from measurements (three are those of functionals that match molecular beams, one of them RPBE), the mean absolute error was 0.41 eV (46% of the mean size) in rev-vdW-DF2, 0.50 (55%) in r²SCAN+rVV10, 0.35 (39%) in optB88-vdW and 0.16 (18%) in RPBE. On average rev-vdW-DF2 put the 7 from the gas 0.56 eV (77%) too low, the 5 splittings on the surface 0.29 eV (31%) too low and the 3 recombinations 0.28 eV (22%) too high. In rev-vdW-DF2, 29 differences between them of over 0.2 eV (0.87 on average) were 58% off, and 86% had the right sign. So rev-vdW-DF2 missed our pass mark (0.2 eV and 25%, with differences under 50% off and 85% right in sign). RPBE met it. Trends between faces are barely tested. No measured case had a halogen, a precursor or a large ligand, or was on Mo or a silicide.", "A random 162 steps were searched again on PET-MAD alone, about three times as hard and from another seed. In rev-vdW-DF2 its top was over 0.1 eV lower (about 14% of a typical barrier) in 24, and that much higher in 11. Only 10 of the lower ones were converged saddles that lead to the products, and those were at most 0.5 eV lower.", "As a test of the program alone, VASP made r²SCAN+rVV10 single points on the same structures for 1099 steps of smaller fragments without spin. Its barriers differed from our DFT code's by a mean 0.004 eV (0.6% of their mean size), and by at most 0.03."], "outcome": "The top is a saddle that was converged on DFT's forces, with a negative curvature along its mode. DFT relaxations from its two sides gave the structures before and after it. Those could stop at 0.05 eV/Å, so either may be a shelf and no true minimum.", "top_above_the_reactants_eV": {"rev-vdW-DF2": 0.99, "r²SCAN+rVV10": 0.93, "optB88-vdW": 1.04, "RPBE": 1.17, "range": "0.24 eV, 23% of their mean size (0.11 eV without RPBE)"}, "top_above_the_free_molecule_eV": {"rev-vdW-DF2": 0.7, "r²SCAN+rVV10": 0.59, "optB88-vdW": 0.65, "RPBE": 1.3, "range": "0.71 eV, 88% of their mean size (0.11 eV without RPBE)", "signs": "agree"}, "reaction_energy_eV": {"rev-vdW-DF2": -0.94, "r²SCAN+rVV10": -1.17, "optB88-vdW": -0.9, "RPBE": -0.87, "range": "0.30 eV, 31% of their mean size (0.27 eV without RPBE)", "signs": "agree"}, "rates": {"about": "By transition-state theory, at kT/h over the highest in free energy of the top and the two sides, with no tunnelling, diffusion or count of equivalent paths. Where two fragments meet, a constant is per site, and is to be multiplied by both coverages. The adsorbate's atoms vibrate harmonically on a rigid slab, with imaginary modes and those under 50 cm⁻¹ raised to that, which understates the entropy of what is loosely bound.", "°C": [200, 300, 400], "forward": {"rev-vdW-DF2_zero_point_change_to_the_top_eV": -0.04, "rev-vdW-DF2_prefactor_over_the_top_at_300_°C_per_s": "5.3e+11", "log10_rate_constant_per_s": {"rev-vdW-DF2": [1.6, 3.4, 4.7], "r²SCAN+rVV10": [2.2, 3.9, 5.1], "optB88-vdW": [1.0, 2.9, 4.2], "RPBE": [-0.4, 1.8, 3.3], "range": [2.6, 2.1, 1.8], "range_without_RPBE": [1.2, 1.0, 0.9]}}, "backward": {"rev-vdW-DF2_zero_point_change_to_the_top_eV": -0.02, "rev-vdW-DF2_prefactor_over_the_top_at_300_°C_per_s": "3.5e+12", "log10_rate_constant_per_s": {"rev-vdW-DF2": [-7.8, -4.2, -1.7], "r²SCAN+rVV10": [-9.7, -5.8, -3.0], "optB88-vdW": [-7.9, -4.4, -1.8], "RPBE": [-9.0, -5.2, -2.6], "range": [1.9, 1.6, 1.3], "range_without_RPBE": [1.9, 1.6, 1.3]}}, "from_the_gas": {"about": "Of an ideal gas that is trapped at every collision, and then either leaves or takes this step, on 15 sites a nm².", "collisions_per_site_and_s_at_10_Pa": [8100.0, 7300.0, 6800.0], "log10_chance_per_collision": {"rev-vdW-DF2": [-11.3, -9.8, -8.8], "r²SCAN+rVV10": [-10.1, -8.9, -8.0], "optB88-vdW": [-10.8, -9.4, -8.5], "RPBE": [-17.7, -15.2, -13.3], "range": [7.6, 6.3, 5.3], "range_without_RPBE": [1.2, 0.9, 0.8]}}}, "in_rev-vdW-DF2": {"apart": {"SiF3CH3*": "no bond to the slab", "SiF2CH3*": "Si to 1 Si", "F*": "F to 1 Si"}, "along_the_path": {"before": {"eV_against_the_top_on_the_structures_mesh": -0.94, "parting_Si5–F8_Å": 1.6, "bonded": "no bond to the slab"}, "top": {"eV_against_the_top_on_the_structures_mesh": 0.0, "parting_Si5–F8_Å": 1.9, "bonded": "Si to 1 Si; F to 1 Si"}, "after": {"eV_against_the_top_on_the_structures_mesh": -1.91, "parting_Si5–F8_Å": 4.1, "bonded": "Si to 1 Si; F to 1 Si"}}, "at_the_top": {"bonds_to_the_slab_Å": {"Si5–Si(s)": [2.76], "F8–Si(s)": [1.83]}, "own_bonds_Å": {"C1–H2": 1.1, "C1–H3": 1.1, "C1–H4": 1.1, "C1–Si5": 1.86, "Si5–F6": 1.61, "Si5–F7": 1.61, "Si5–F8": 1.9}, "bader_charge_e": -0.36, "bader_charges_e": {"C1": -0.73, "H2": 0.04, "H3": 0.04, "H4": 0.05, "Si5": 2.83, "F6": -0.84, "F7": -0.85, "F8": -0.9}, "work_function_eV": {"clean": 5.07, "with_it": 5.17}, "largest_move_of_a_slab_atom_Å": 0.18, "wavenumbers_cm-1": "184i 24 38 67 108 124 128 179 211 223 324 363 433 651 766 789 826 874 1234 1386 1391 2937 3016 3038", "structure_Å": "C1 0.00 0.00 2.62; H2 -0.76 -0.39 1.92; H3 0.25 1.02 2.30; H4 -0.41 0.00 3.64; Si5 1.51 -1.09 2.53; F6 1.33 -2.02 3.84; F7 3.00 -0.59 2.84; F8 1.30 -2.72 1.59; Si(s) 2.17 -0.08 0.04; Si(s) 1.05 -3.25 -0.15"}}, "notes": ["SiF3CH3* is taken as it lands from the gas, with no full bond from its Si to the slab. A form with one may be much lower, and may be the one in which it lands on another face.", "In RPBE the reactant lies above the free molecule at this structure, so that method's rates here mean little."], "run_times": ["a search for a fragment's poses with the learned potential PET-MAD (104 atoms): 725 s on 16 vCPUs (Intel Xeon).", "a search for a step's saddles with the learned potential PET-MAD (104 atoms): 1,091 s on 16 vCPUs (AMD EPYC).", "rev-vdW-DF2 search for a saddle and its ends in our DFT code, with the learned potential PET-MAD choosing the steps, 2 runs (104 atoms): 1,505 to 2,270 s each on 16 vCPUs (AMD EPYC, Intel Xeon).", "rev-vdW-DF2 relaxation of a slab in our DFT code (96 atoms): 43 s on 16 vCPUs (AMD EPYC).", "rev-vdW-DF2 single point on a slab in our DFT code, with a search for lower electronic states, 3 runs (96 to 104 atoms): 36 to 480 s each on 16 vCPUs (AMD EPYC, Intel Xeon).", "r²SCAN+rVV10 single point on a slab in our DFT code, with a search for lower electronic states, 2 runs (96 to 104 atoms): 139 to 439 s each on 16 vCPUs (AMD EPYC, Intel Xeon).", "optB88-vdW single point on a slab in our DFT code, with a search for lower electronic states, 2 runs (96 to 104 atoms): 39 to 67 s each on 16 vCPUs (AMD EPYC).", "RPBE single point on a slab in our DFT code, with a search for lower electronic states, 2 runs (96 to 104 atoms): 25 to 42 s each on 16 vCPUs (AMD EPYC).", "searches for saddles and their ends with a learned potential, and not DFT (104 atoms): 11 s on one shared H100.", "rev-vdW-DF2 force constants of an adsorbate by finite differences in our DFT code, 2 runs (104 atoms): 568 to 667 s each on 16 vCPUs (AMD EPYC)."]}